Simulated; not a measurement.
{"formula": "LaTiSe3", "space_group": "Pnma", "property": "magnetic ground state among collinear orders", "method": {"name": "r²SCAN", "program": "dft", "known_error": "On insulators without a U in our tests, it told rightly whether a magnet has a net moment or is an antiferromagnet in 124 of 135, missed measured ordered moments by 0.4 μB on average, and gave an order to 9 of 22 that really have none. Its competing phases and elements may have used any of our builds. Put on one zero, their energies agreed within 0.13 meV per atom in nine of ten, but about one magnetic run in fifty ended in another state."}, "notes": ["The moments are spins alone, and a site's is that within a sphere whose radius is about 0.4 of its atom's shortest bond."], "caution": "Some of these results are doubtful; see the notes after them.", "values": {"magnetic_order": "antiferromagnetic", "kind_of_order_is_decided_in_this_method": true, "net_moment_μB_per_formula_unit": 0.0, "site_moments_μB": {"Ti": [0.78, -0.78]}, "list_of_orders": [{"order": "the ground state's order (spins opposed in all of the Ti–Ti pairs at 3.64 Å, all at 6.20 Å and all at 6.89 Å)", "energy_meV_per_magnetic_atom": -19.1}, {"order": "spins opposed in all of the Ti–Ti pairs at 3.64 Å, all at 6.20 Å and none at 6.89 Å", "energy_meV_per_magnetic_atom": -18.5}, {"order": "spins opposed in half of the Ti–Ti pairs at 3.64 Å, half at 6.20 Å and none at 6.89 Å", "energy_meV_per_magnetic_atom": -6.8}, {"order": "spins opposed in none of the Ti–Ti pairs at 3.64 Å, all at 6.20 Å and half at 6.89 Å", "energy_meV_per_magnetic_atom": -5.6}, {"order": "parallel spins", "energy_meV_per_magnetic_atom": 0}]}, "structure": {"cell": {"a": 8.338, "b": 4.108, "c": 13.762}, "sites": [["La", "4c", 0.0841, 0.25, 0.1687], ["Ti", "4c", 0.3406, 0.25, 0.9495], ["Se", "4c", 0.1959, 0.25, 0.7858], ["Se", "4c", 0.3374, 0.25, 0.5097], ["Se", "4c", 0.4812, 0.25, 0.1116]], "relaxed_in": "r²SCAN", "starting_structure": "a calculated one from the Alexandria database"}, "ground_state": {"method": "r²SCAN", "program": "dft", "energy_above_hull_meV_per_atom": 16}, "notes_on_the_results": {"notes": ["By their coarse meshes of k-points, the list's energies can be several meV off.", "Spins are opposed in all of the Ti–Ti pairs at 3.64 Å and in none at 4.11 Å. The spins form alternating (011) layers, 1.6 to 2.4 Å apart.", "This is the lowest state found from 19 collinear starts. The list's distances and energies, per Ti, are from rougher runs with fewer k-points, on one structure close to the final one. With the two compared states relaxed and with the full k-points, this state lies 19.1 meV per Ti below parallel spins. The list leaves out further states, from −0.1 up. In the list, the state at 0 is a metal.", "Without a U, the gap in r²SCAN of a compound with moments on an open d shell can be several times too narrow."]}}